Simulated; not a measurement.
{"formula": "Na3Sn2ClF6", "space_group": "R-3c", "property": "point defect", "of": {"defect": "F on Cl's site"}, "method": {"name": "r²SCAN supercell at one k-point, searched from several starting structures in PBEsol, corrected for its size, and set against HSE06's band edges", "program": "VASP 6.6.1, with our DFT code for the band edges and the permittivity, and pydefect 0.10.1 for the correction"}, "notes": ["Charges from +2 to −2 were calculated, in a supercell of 72 atoms whose images lie 9.9 Å apart. There, at one mean-value k-point, away from Γ, VASP relaxed 17 defect structures with PBEsol, and then, with r²SCAN, the best at each charge that the defect held. A relaxation stops, often at its first step in the second functional, once it is predicted to gain under 4 meV more in the first or 8 meV in the second, and that gain is counted. One that runs out of steps may have up to 50 meV left. The size correction (after Kumagai and Oba) uses a static permittivity of 6.1 to 13.3 by axis.", "The band edges are HSE06's, by our DFT code, 4.2 eV apart. Aligned by the mean electrostatic potential, HSE06's valence-band top lies 0.42 eV below r²SCAN's, and its conduction-band bottom 0.16 eV above r²SCAN's, whose gap is 3.65 eV with the supercell's settings. These values leave out spin–orbit coupling, which narrows the ground state's gap by 0.02 eV. Unless it is said below, a deep level stays put while those edges move, so its depth changes by that edge's shift.", "An electron that might trap itself beside it wasn't sought. Only the nearest neighbours are listed, so longer bonds may be left out.", "The remaining notes are on the crystal's structure and ground state.", "The gap of a halide in r²SCAN is typically 25 to 35% too narrow, by our tests."], "caution": "Some of these results are doubtful; see the notes after them.", "structure": {"cell": {"a": 5.722, "c": 42.993}, "sites": [["Na", "6b", 0, 0, 0], ["Na", "12c", 0, 0, 0.1844], ["Sn", "12c", 0, 0, 0.1081], ["Cl", "6a", 0, 0, 0.25], ["F", "36f", 0.0434, 0.418, 0.3069]], "relaxed_in": "r²SCAN", "starting_structure": "a calculated one from the Materials Cloud three-dimensional crystals database, as copied in the data set Massive Atomic Diversity"}, "values": {"stable_charges": null, "transition_levels": null, "formation_energy_with_fermi_level_at_valence_band_top_eV": null, "formation_energy_with_fermi_level_in_mid_gap_eV": null}, "ground_state": {"method": "r²SCAN", "program": "our DFT code", "energy_above_hull_meV_per_atom": 0, "magnetic_order": "none"}, "notes_on_the_results": {"notes": ["The defect's levels aren't settled, since at a charge of +2 a run didn't finish or didn't settle.", "The study goes on without counting those runs of the defect, so none of the numbers below is settled. As the Fermi level rises through the gap, the defect's charge goes from +2 to +1, then 0, then −1, then −2. (+2/+1) isn't settled: it comes out 1.20 eV above the valence-band top and 3.03 eV below the conduction-band bottom, but would move towards the trapped hole's level by as much as that one is too deep. The crossing (+2/0) doesn't depend on that, and lies 1.47 eV above the valence-band top. (+1/0) lies 1.74 eV above the valence-band top and 2.49 eV below the conduction-band bottom: its hole traps itself on a single Sn (one with 4 F neighbours). That comes from the closed shell's own orbital, counted from the band edge, which avoids the self-interaction that spreads such a carrier. This level moves with that edge, so HSE06's shift is no part of its depth. This study doesn't try the perfect crystal, which may trap a hole as deeply by itself. (0/−1) lies 3.65 eV above the valence-band top and 0.59 eV below the conduction-band bottom. (−1/−2) lies 3.70 eV above the valence-band top and 0.53 eV below the conduction-band bottom.", "At a charge of 0, it has 2 Sn at 2.32 Å, 4 F at 2.86 to 3.24 Å and 1 Na at 3.06 Å, where Cl had 2 Na at 2.82 Å and 6 F at 3.34 Å (of which 1 Na is now 3.18 Å away and 2 F are now 4.21 to 4.29 Å away), and lies 1.5 Å off the site. At a charge of −1, with one unpaired electron and 68% of the atoms' spin on three Sn, it has 2 Sn at 2.27 to 2.45 Å, 1 Na at 2.38 Å and 4 F at 2.74 to 3.33 Å, where Cl had 2 Na at 2.82 Å and 6 F at 3.34 Å (of which 1 Na is now 3.38 Å away and 2 F are now 3.87 to 4.51 Å away), and lies 1.5 Å off the site. At a charge of +2, it has 1 Sn at 1.97 Å and 3 F at 2.72 to 3.27 Å, where Cl had 2 Na at 2.82 Å and 6 F at 3.34 Å (of which 2 Na are now 3.54 Å away and 3 F are now 3.60 to 4.73 Å away), and lies 1.9 Å off the site, and 2 Cl atoms have moved 1.1 to 1.2 Å towards the defect's site. At a charge of −2, it has 2 Sn at 2.23 to 2.46 Å, 1 Na at 2.33 Å and 4 F at 2.73 to 3.28 Å, where Cl had 2 Na at 2.82 Å and 6 F at 3.34 Å (of which 1 Na is now 3.16 Å away and 2 F are now 3.92 to 4.48 Å away), and lies 1.5 Å off the site. At a charge of +1 the defect has the trapped hole. 48% of its orbital is on one Sn, with 22% in all on two Cl and 17% in all on two F nearby. The Sn's 4 bonds to F, of 2.11 to 2.31 Å, shorten by between 0.05 and 0.19 Å. Farther out, two Cl at 3.47 to 3.63 Å move most, by 0.70 Å inwards.", "Formation energy, not settled: 0.46 eV with the Fermi level in mid-gap (−2.48 eV at the valence-band top and −0.66 eV at the conduction-band bottom), under the conditions of growth that favour the defect most, with chemical potentials, counted from the elements at 0 K, of −3.61 eV for F and −1.92 eV for Cl, in equilibrium with solid NaCl from the Materials Project and solid Na₄Sn₃F₁₀ from the Materials Project. Under the conditions that favour it least, it costs 0.13 eV more. Where the energy is below zero, the defect would form until it had moved the Fermi level.", "At a charge of +1 the defect can capture an electron from the conduction-band bottom, which frees 2.49 eV. Its luminescence isn't settled, since its levels aren't, so these numbers are only for information. The atoms then move, by 7.7 amu^½ Å in mass-weighted distance, and give 1.68 eV to phonons, so the emission peaks at 0.82 eV. Of that relaxation, 0.46 eV is the correction for the cell's size, mostly for the ions' polarisation beyond it. The motion and its forces are only those within the cell. By the forces that set off that motion, the phonons' mean energy is 39 meV, and so the Huang–Rhys factor is 44. That makes the band 0.60 eV wide at half its height in the cold, and 0.75 eV at 300 K. The two states' parabolas cross 0.10 eV up, which is the classical barrier to capture without light. Any error in HSE06's gap passes into these energies.", "At a charge of +2 at least one starting structure didn't settle, or rearranged the whole cell, and is left out."], "on_the_method": {"known_error": "This sort of defect wasn't checked systematically, but donors' levels deeper than 0.1 eV were 0.4 eV from measured ones on average, and anion vacancies' 0.6 eV; formation energies were 0.5 eV off for Schottky and Frenkel pairs, nearly all in halides, and a like calculation of neutral oxygen vacancies was 0.8 eV off."}}, "run_times": {"this_property": ["Our DFT code, r²SCAN single point (24 atoms, 32 k-points): 11 s on 4 vCPUs (AMD EPYC).", "Our DFT code, HSE06 single point with band energies (24 atoms, 16 k-points, bands at 2 k-points): 75 s on 16 vCPUs (AMD EPYC).", "Our DFT code, r²SCAN single point with band energies (24 atoms, 50 k-points, bands at 4 k-points): 13 s on 4 vCPUs (AMD EPYC).", "Our DFT code, r²SCAN DFPT Γ-point phonons, permittivity and Born charges with their ground state (24 atoms, 32 k-points, further k-points of its own for the field's response): 70 s on 16 vCPUs (AMD EPYC).", "pydefect, finite-size charge corrections, 20 runs: 2 to 4 s each on 4 vCPUs, summing to 61 s.", "Its runs, timed or not, include those on the perfect crystal, and any on an element, but not those behind its hull of competing phases."]}}